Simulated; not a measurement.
{"formula": "LiTl3Ce2S6", "space_group": "C2/m", "property": "relaxed structure and formation energy", "method": {"name": "r²SCAN+rVV10", "program": "our DFT code", "known_error": "On compounds with a large volume per atom in our tests, it missed measured formation enthalpies by 0.06 eV per atom and volumes by 1.7% on average. Its competing phases and elements may have used any of our builds. Put on one zero, their energies agreed within 0.13 meV per atom in nine of ten, but about one magnetic run in fifty ended in another state."}, "notes": ["A learned potential took the relaxation's first steps, and DFT finished it. No distortion of lower symmetry was looked for, except any that an order of spins or orbitals brings, so the crystal may be unstable against one.", "The values with spin–orbit coupling rest on a further run, with no atom moved. All the others leave it out. In our tests on six compounds, our DFT code and VASP differed by 0.01 eV per atom on average in the coupling's effect on the formation energy.", "The hull is built from a list of measured and predicted phases of these elements, in the same method. Most of those were relaxed by a learned potential and then loosely by DFT, which in a few left the potential's cell as it was.", "Without spin–orbit coupling, which lowers free atoms of Tl, Pb, Bi and Po, the cohesive energy is too high.", "A label such as Tl1 counts that element's sites, in the structure's order.", "The formation energy is relative to bcc Li, hcp Tl, fcc Ce and orthorhombic S₈.", "Our list of phases has no other structure of this formula, so none was compared.", "r²SCAN leaves the 4f electron of trivalent Ce at the Fermi level, which can make an insulator a metal. A partly filled 4f shell has several states in r²SCAN, and a calculation can end in one that is up to 0.1 eV per atom above the lowest.", "Without spin–orbit coupling, a narrow gap in r²SCAN+rVV10 of a compound of Sb, Te, Hg or Tl can be too wide as well as too narrow."], "caution": "Some of these results are doubtful; see the notes after them.", "structure": {"cell": {"a": 6.949, "b": 12.076, "c": 7.702, "beta": 107.17}, "sites": [["Li", "2a", 0, 0, 0], ["Tl", "2d", 0, 0.5, 0.5], ["Tl", "4h", 0, 0.1602, 0.5], ["Ce", "4g", 0, 0.333, 0], ["S", "4i", 0.2755, 0, 0.8056], ["S", "8j", 0.2409, 0.1734, 0.2054]], "relaxed_in": "r²SCAN+rVV10", "before_relaxation": {"source": "a calculated one from the Alexandria database", "space_group": "C2/m", "cell": {"a": 7.042, "b": 12.239, "c": 7.757, "beta": 107.28}, "sites": [["Li", "2a", 0, 0, 0], ["Tl", "2d", 0, 0.5, 0.5], ["Tl", "4h", 0, 0.1609, 0.5], ["Ce", "4g", 0, 0.3331, 0], ["S", "4i", 0.279, 0, 0.8076], ["S", "8j", 0.2411, 0.1746, 0.2026]]}}, "values": {"formation_energy_eV_per_atom": -1.378, "energy_above_hull_meV_per_atom": 30, "cohesive_energy_eV_per_atom": 4.36, "band_gap_eV": 0.86, "gap_is_direct": true, "least_direct_gap_eV": 0.86, "density_g_per_cm3": 5.88, "volume_Å3_per_atom": 25.73, "magnetic_order": "none", "formation_energy_with_spin_orbit_eV_per_atom": -1.343, "band_gap_with_spin_orbit_eV": 0.78, "least_direct_gap_with_spin_orbit_eV": 0.78, "dimensions_of_bonding": 3, "is_polar": false, "nearest_neighbours_Å": {"Ce–S": 2.71, "Li–S": 2.76, "Tl–S": 3.16}, "neighbours": {"Li": "6 S (2 at 2.76 and 4 at 2.85 Å) [LiS₆ octahedron, angles 85 to 95°]", "Tl1": "6 S (2 at 3.18 and 4 at 3.22 Å) [TlS₆ octahedron, angles 77 to 103°]", "Tl2": "6 S (2 at 3.16, 2 at 3.20 and 2 at 3.21 Å) [TlS₆ octahedron, angles 76 to 106°]", "Ce": "6 S (2 at 2.71 and 4 at 2.73 Å) [CeS₆ octahedron, angles 84 to 94°]", "S1": "2 Ce at 2.71 Å, 1 Li at 2.76 Å and 3 Tl (1 at 3.18 and 2 at 3.21 Å)", "S2": "2 Ce at 2.73 Å, 1 Li at 2.85 Å and 3 Tl (1 at 3.16, 1 at 3.20 and 1 at 3.22 Å)"}, "shortest_distances_of_other_pairs_Å": {"Tl–Tl": 3.87}, "lowest_mixture_of_other_formulas": [{"formula": "Tl4CeS4", "space_group": "C2/m", "share_of_atoms": 0.525, "formation_energy_eV_per_atom": -1.008, "structure_is_from": "Alexandria"}, {"formula": "Ce3S5", "space_group": "Pnma", "share_of_atoms": 0.2, "formation_energy_eV_per_atom": -2.321, "structure_is_by_analogy": true}, {"formula": "TlCe2S6", "space_group": "Immm", "share_of_atoms": 0.15, "formation_energy_eV_per_atom": -1.504, "structure_is_by_analogy": true}, {"formula": "Li2S", "space_group": "Fm-3m", "share_of_atoms": 0.125, "formation_energy_eV_per_atom": -1.511, "structure_is_from": "the Materials Project"}], "energy_above_that_mixture_meV_per_atom": 30}, "notes_on_the_results": {"notes": ["Through its 6 S, Li shares edges with 6 Tl and 6 Ce, and corners with 6 Tl. Through its 6 S, each Tl shares edges with 2 Li, 6 Tl and 4 Ce, and corners with 2 Li and 4 Ce. Through its 6 S, Ce shares edges with 3 Li, 6 Tl and 3 Ce, and corners with 6 Tl.", "No moments survive from a start with parallel spins.", "The band gap is direct, at the zone-boundary point k = (0, 0, 0.5). The conduction bands are as low at Γ, to within 0.01 eV. Here k is in the reciprocal axes of the conventional cell.", "Its Ce comes out tetravalent, with no moment, which is doubtful in a compound without N, O, F or Cl: in our tests Ce was trivalent in all 30 such compounds that had a gap and a measured structure, though most of their formulas ask for that. So the real crystal, if it exists, may have moments on Ce, and then a narrower gap or none, whatever the method's usual error."]}, "run_times": {"relaxation_and_ground_state": ["The learned potential PET-MAD, first guess at the structure, which DFT may not use (12 atoms): 9 s on 4 vCPUs (AMD EPYC).", "Our DFT code, r²SCAN+rVV10 single point, 2 runs (12 atoms): 13 s (36 k-points) and 19 s (30 k-points, spin-polarised) on 4 vCPUs (Intel Xeon).", "Our DFT code, r²SCAN+rVV10 single point (12 atoms, 192 k-points): 14 s on 16 vCPUs (Intel Xeon).", "Our DFT code, r²SCAN+rVV10 relaxation, 2 runs (12 atoms): 11 s (135 k-points, 2 steps) and 16 s (4×4×4 k-mesh, 6 steps) on 16 vCPUs (Intel Xeon).", "Our DFT code, r²SCAN+rVV10 single point with band energies, 3 runs (12 atoms, 100 k-points): from 7 s (bands at 17 k-points) to 20 s (bands at 130 k-points) on 16 vCPUs (Intel Xeon), summing to 35 s.", "Our DFT code, r²SCAN+rVV10+SOC single point with band energies (12 atoms, 36 k-points, bands at 12 k-points): 6 s on 16 vCPUs (AMD EPYC).", "Together these used 25 vCPU-minutes."]}}